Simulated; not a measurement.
{"formula": "LaPt2AuSi", "space_group": "P4/nmm", "property": "band gap", "method": {"name": "HSE06, without phonons or spin–orbit coupling", "program": "dft", "known_error": "In our tests HSE06 closed several narrow gaps, of up to 0.3 eV, and an optical one of 0.75 eV. A zero can also be false where the real crystal has a lower symmetry."}, "structure": {"origin_choice": 2, "cell": {"a": 4.205, "c": 10.997}, "sites": [["La", "2c", 0.25, 0.25, 0.2525], ["Pt", "2a", 0.75, 0.25, 0], ["Pt", "2c", 0.25, 0.25, 0.6739], ["Au", "2b", 0.75, 0.25, 0.5], ["Si", "2c", 0.25, 0.25, 0.8856]], "relaxed_in": "r²SCAN", "starting_structure": "a guess, made by putting other elements into another crystal's structure, and relaxing or resizing it with learned potentials"}, "values": {"band_gap_eV": 0.0, "band_gap_with_spin_orbit_eV": null}, "ground_state": {"method": "r²SCAN", "program": "dft", "energy_above_hull_meV_per_atom": 0, "band_gap_eV": 0.0, "band_gap_with_spin_orbit_eV": 0.0, "magnetic_order": "none"}, "notes_on_the_results": {"notes": ["HSE06 with spin–orbit coupling wasn't run, since so plain a metal would have no gap with it either."]}, "run_times": {"this_property": ["HSE06 single point with band energies (10 atoms, 147 k-points, bands at 8 k-points): 33 s on 16 vCPUs (AMD EPYC)."]}}